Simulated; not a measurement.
{"formula": "CaB2O4", "space_group": "Pccn", "property": "dielectric response", "method": {"name": "r²SCAN perturbation theory, at 0 K", "program": "dft", "known_error": "In our tests against measurements, in r²SCAN, electronic permittivities of main-group and closed-shell compounds were typically 4% too high (65 crystals), and static ones under 20 were 4% off (85, mostly measured at room temperature)."}, "notes": ["The indices and the reflectance, at normal incidence, hold well below the gap and above the vibrations, and the polarisability is by Clausius and Mossotti's relation. A single permittivity is a mean over directions, and the single index and the reflectance follow from the mean electronic permittivity. The principal indices are listed lowest first, and the birefringence is their spread.", "Tensors have x along a and y in the plane of a and b, and a Born tensor is that of the atom at its site's listed position, with a row for each direction of the field. An element's sites are numbered in the structure's order.", "The listed frequencies are harmonic, at Γ and transverse, with each degenerate set given once. Stability away from Γ wasn't calculated.", "The remaining notes are on the crystal's structure and ground state.", "The gap in r²SCAN is typically 20 to 30% too narrow, by our tests."], "values": {"static_permittivity": 7.17, "electronic_permittivity": 2.76, "ionic_permittivity": 4.41, "refractive_index": 1.66, "principal_refractive_indices": [1.611, 1.676, 1.696], "birefringence": 0.084, "reflectance_below_the_gap": 0.062, "electronic_polarisability_Å3_per_formula_unit": 6.39, "static_permittivity_tensor": [[6.29, 0, 0], [0, 6.17, 0], [0, 0, 9.04]], "electronic_permittivity_tensor": [[2.81, 0, 0], [0, 2.6, 0], [0, 0, 2.87]], "born_charges_e": [{"site": "Ca", "mean": 2.41, "tensor": [[2.43, -0.04, -0.02], [-0.05, 2.37, 0.01], [-0.01, 0, 2.43]]}, {"site": "B1", "mean": 2.03, "tensor": [[2.28, -0.95, -0.03], [-0.98, 1.31, -0.03], [-0.02, -0.06, 2.51]]}, {"site": "B2", "mean": 2.47, "tensor": [[2.66, 0.03, 0.15], [-0.02, 2.02, -0.01], [0.41, 0, 2.74]]}, {"site": "O1", "mean": -1.66, "tensor": [[-1.98, 0.73, -0.29], [0.64, -1.15, 0.23], [-0.33, 0.29, -1.85]]}, {"site": "O2", "mean": -1.83, "tensor": [[-2.15, -0.48, 0], [-0.49, -1.75, 0.01], [-0.01, 0, -1.58]]}, {"site": "O3", "mean": -1.66, "tensor": [[-2.0, 0.75, 0.34], [0.64, -1.17, -0.21], [0.38, -0.25, -1.81]]}, {"site": "O4", "mean": -1.76, "tensor": [[-1.23, 0.1, 0.06], [0.09, -1.63, -0.02], [0.06, -0.02, -2.43]]}], "infrared_active_frequencies_cm-1": [74, 117, 139, 141, 143, 194, 202, 211, 233, 239, 239, 269, 270, 277, 281, 301, 305, 316, 324, 334, 338, 411, 414, 434, 441, 451, 496, 522, 524, 554, 570, 581, 605, 609, 644, 697, 698, 721, 741, 777, 777, 790, 790, 805, 863, 895, 932, 933, 980, 1001, 1032, 1108, 1138, 1185, 1329, 1334, 1350, 1372, 1384, 1454], "permittivity_that_each_adds": [0.0, 0.5, 0.0, 0.0, 0.01, 0.01, 0.0, 0.62, 0.93, 0.0, 0.0, 0.04, 0.01, 0.02, 0.16, 0.41, 0.01, 0.0, 0.23, 0.14, 0.01, 0.02, 0.0, 0.0, 0.06, 0.0, 0.01, 0.0, 0.0, 0.0, 0.0, 0.0, 0.02, 0.0, 0.0, 0.07, 0.02, 0.0, 0.01, 0.0, 0.39, 0.03, 0.0, 0.02, 0.09, 0.05, 0.02, 0.01, 0.04, 0.0, 0.04, 0.08, 0.07, 0.0, 0.12, 0.0, 0.1, 0.0, 0.04, 0.0], "other_optical_frequencies_cm-1": [74, 80, 84, 92, 106, 115, 125, 125, 128, 136, 148, 153, 171, 178, 185, 197, 200, 224, 225, 226, 230, 236, 244, 258, 260, 261, 279, 281, 282, 283, 290, 293, 300, 302, 305, 311, 317, 327, 335, 347, 417, 418, 434, 451, 451, 454, 455, 499, 506, 508, 527, 530, 554, 555, 556, 571, 576, 603, 608, 642, 644, 646, 691, 693, 699, 713, 713, 742, 743, 745, 777, 777, 791, 791, 806, 807, 808, 858, 868, 868, 898, 904, 905, 929, 931, 978, 979, 1024, 1035, 1042, 1095, 1100, 1103, 1106, 1124, 1329, 1334, 1349, 1354, 1356, 1372, 1380, 1380, 1401, 1421], "highest_polar_longitudinal_frequency_cm-1": 1454}, "structure": {"cell": {"a": 8.362, "b": 13.824, "c": 5.008}, "sites": [["Ca", "8e", 0.1159, 0.1435, 0.1217], ["B", "8e", 0.0363, 0.6375, 0.8739], ["B", "8e", 0.2455, 0.5502, 0.1282], ["O", "8e", 0.1005, 0.6093, 0.1127], ["O", "8e", 0.1054, 0.1861, 0.6298], ["O", "8e", 0.1111, 0.6134, 0.6404], ["O", "8e", 0.2416, 0.0091, 0.878]], "relaxed_in": "r²SCAN", "starting_structure": "a measured one from the Crystallography Open Database"}, "ground_state": {"method": "r²SCAN", "program": "dft", "energy_above_hull_meV_per_atom": 0, "magnetic_order": "none"}, "notes_on_the_results": {"notes": ["Of the 4.41 that the ions add to the mean permittivity, 0.93 comes from the vibration at 233 cm⁻¹ (kinetic energy 60% Ca and 34% O), 0.62 from that at 211 cm⁻¹ (57% Ca and 36% O) and 0.50 from that at 117 cm⁻¹ (91% O). The polar vibrations' mean frequency, weighted by what each adds and taken over inverse squares, is 233 cm⁻¹.", "The lowest optical vibration's kinetic energy is 51% O, 31% Ca and 18% B, and the highest one's 69% B and 31% O.", "The structure's symmetry forbids piezoelectricity."]}, "run_times": {"this_property": ["r²SCAN DFPT Γ-point phonons, permittivity and Born charges with their ground state (56 atoms, 24 k-points): 37 min on 16 vCPUs (AMD EPYC)."]}}